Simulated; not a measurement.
{"formula": "C16H14I2N2", "space_group": "P2_1/c", "property": "Bader charges", "method": {"name": "r²SCAN+rVV10, with Bader's analysis of the density", "program": "our DFT code", "known_error": "In our tests on over 100 crystals, our DFT code's and VASP's mean charges of an element differed by 0.01 e in the median, and by about 0.3 e at most, in perchlorates, where our DFT code's match a calculation with all the electrons."}, "notes": ["Sites are numbered by element in the order of the structure's list, and are given only where an element's atoms differ by 0.05 e or more.", "A Bader charge is not an oxidation state: in a salt it's usually smaller, and in an alloy it also counts how the atoms share the space.", "Our own script averages the atoms' charges, and gives any maximum of the density on a bond between two like atoms of a non-metal or metalloid to those atoms.", "The values leave out spin–orbit coupling.", "The remaining notes are on the crystal's structure and ground state.", "In a crystal of molecules, the gap in r²SCAN+rVV10 was typically 35 to 45% narrower than by G₀W₀ in our tests."], "structure": {"cell": {"a": 12.008, "b": 4.559, "c": 14.465, "beta": 94.99}, "sites": [["C", "4e", 0.0513, 0.0738, 0.0255], ["C", "4e", 0.175, 0.7379, 0.6093], ["C", "4e", 0.2641, 0.5433, 0.1221], ["C", "4e", 0.2935, 0.0949, 0.7074], ["C", "4e", 0.3233, 0.0337, 0.5464], ["C", "4e", 0.3778, 0.1946, 0.2158], ["C", "4e", 0.4089, 0.2368, 0.555], ["C", "4e", 0.4361, 0.1259, 0.1398], ["H", "4e", 0.0304, 0.1482, 0.0943], ["H", "4e", 0.073, 0.2669, 0.9856], ["H", "4e", 0.1352, 0.6721, 0.6716], ["H", "4e", 0.3003, -0.0731, 0.4806], ["H", "4e", 0.398, 0.0832, 0.2813], ["H", "4e", 0.4542, 0.2119, -0.0045], ["H", "4e", 0.5022, 0.536, 0.6476], ["N", "4e", 0.1437, 0.6294, 0.5302], ["I", "4e", 0.2197, 0.5143, 0.3304]], "relaxed_in": "r²SCAN+rVV10", "starting_structure": "a measured one from the Crystallography Open Database"}, "values": {"mean_charges_e": {"C": 0.09, "H": 0.05, "N": -1.25, "I": 0.14}, "charges_of_unlike_sites_e": {"C1": 0.37, "C2": 0.74, "C3": 0.01, "C4": -0.27, "C5": -0.02, "C6": -0.01, "C7": -0.02, "C8": -0.04, "H1": 0.01, "H2": 0.04, "H3": 0.06, "H4": 0.09, "H5": 0.06, "H6": 0.05, "H7": 0.06}, "mean_basin_volumes_Å3": {"C": 10.2, "H": 6.8, "N": 14.8, "I": 45.5}}, "ground_state": {"method": "r²SCAN+rVV10", "program": "our DFT code", "energy_above_hull_meV_per_atom": 288, "magnetic_order": "none"}, "notes_on_the_results": {"notes": ["The basins leave out 4% of the cell, where the density is under 0.001 electrons per bohr³."]}, "run_times": {"this_property": ["Our DFT code, r²SCAN+rVV10 single point with Bader charges (68 atoms, 48 k-points): 22 s on 16 vCPUs (AMD EPYC)."]}}